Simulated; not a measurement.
{"material": "amorphous Ge₂₂Sn₁₂Te₆₆", "nominal_atomic_percent": {"Ge": 22.0, "Sn": 12.0, "Te": 66.0}, "how_its_cells_were_made": "A learned potential (a NEP) cooled 6 melts of about 100 atoms (starting temperature 1200 K) at 0.7 K/ps, under 0.3 GPa, and another, PET-MAD, annealed them. VASP, in r²SCAN+rVV10 without spin, then relaxed each glass's atoms and volume at 0 K. The melts were cooled under a load, which was chosen to bring six trial glasses near their measured densities. So fast a quench leaves more disorder than a real glass has, and the composition may really crystallise or unmix.", "remarks": ["Some of these results are doubtful; see the notes after them."], "cell": "Number 5 of 5. One cell's values scatter about the glass's.", "atoms_in_the_cell": {"Ge": 22, "Sn": 12, "Te": 66}, "structure": {"method": "A learned potential's quench, last relaxed in r²SCAN+rVV10 by our DFT code.", "cubic_cell_side_angstrom": 14.984, "positions_angstrom": {"Ge": [[3.63, 6.02, 13.02], [9.82, 10.97, 3.96], [14.22, 14.21, 14.69], [6.15, 2.82, 4.81], [3.97, 11.94, 7.88], [12.83, 12.4, 6.57], [5.7, 11.04, 9.4], [12.64, 8.72, 7.57], [9.72, 2.8, 7.87], [8.99, 4.26, 2.69], [5.72, 8.59, 9.24], [8.57, 8.85, 7.12], [9.46, 9.13, 9.57], [5.59, 9.73, 5.05], [7.1, 10.88, 1.21], [5.96, 0.56, 13.3], [10.34, 12.07, 0.1], [11.07, 5.15, 14.57], [4.91, 8.48, 1.21], [1.17, 13.69, 7.04], [12.67, 6.71, 10.89], [14.69, 2.16, 2.26]], "Sn": [[3.04, 13.41, 12.13], [3.1, 2.23, 12.27], [7.94, 11.93, 12.28], [12.76, 1.35, 5.4], [5.09, 4.12, 1.22], [9.3, 3.55, 11.47], [5.76, 14.73, 2.52], [1.71, 2.68, 5.54], [1.63, 4.95, 9.53], [13.54, 5.26, 4.8], [13.19, 12.55, 2.85], [13.22, 2.27, 12.21]], "Te": [[12.01, 11.03, 8.63], [7.75, 2.1, 1.38], [1.08, 1.99, 10.06], [14.66, 11.11, 5.27], [9.09, 0.31, 7.98], [1.0, 6.96, 5.88], [7.51, 7.72, 10.82], [11.75, 14.35, 11.43], [0.21, 1.68, 14.64], [7.68, 11.18, 6.14], [5.64, 2.85, 7.43], [11.85, 14.4, 0.81], [12.25, 9.0, 5.02], [0.16, 8.39, 8.21], [4.32, 4.57, 10.93], [10.57, 6.63, 12.44], [0.93, 8.76, 2.12], [4.47, 11.04, 0.57], [11.45, 6.57, 8.49], [12.2, 2.91, 2.57], [2.36, 4.49, 14.66], [9.87, 7.36, 5.39], [0.16, 7.31, 14.77], [0.37, 0.21, 3.84], [11.6, 3.31, 9.63], [14.38, 5.04, 12.05], [0.97, 12.79, 1.14], [3.05, 5.16, 6.75], [13.72, 9.12, 11.21], [8.94, 0.39, 10.75], [2.28, 8.09, 12.14], [8.17, 14.28, 13.86], [2.62, 0.87, 7.92], [6.24, 7.57, 6.87], [8.49, 12.82, 2.35], [4.79, 13.98, 6.33], [10.93, 11.79, 12.23], [8.44, 9.84, 14.17], [6.67, 3.06, 13.73], [5.15, 0.51, 10.82], [8.2, 11.79, 9.4], [1.87, 12.32, 9.38], [6.74, 5.22, 3.94], [13.7, 14.54, 7.81], [11.0, 13.29, 4.9], [3.19, 7.45, 2.9], [1.7, 11.25, 13.93], [9.07, 6.21, 0.84], [4.34, 12.57, 3.98], [10.41, 3.47, 5.53], [4.04, 1.97, 3.52], [13.25, 9.26, 13.96], [5.02, 11.18, 11.91], [3.2, 7.96, 9.53], [14.43, 13.37, 12.26], [14.2, 3.4, 6.94], [7.68, 4.4, 8.42], [5.78, 6.78, 14.35], [7.17, 8.6, 2.6], [11.61, 10.25, 1.73], [3.17, 10.08, 6.33], [4.02, 14.73, 14.83], [7.91, 0.95, 4.28], [10.83, 2.62, 13.85], [13.24, 5.26, 1.13], [0.9, 4.38, 3.1]]}}, "density": {"method": "The volume that VASP's r²SCAN+rVV10 gave after the learned potential's quench.", "known_error": "It was about 4% under the measured density in 32 chalcogenide glasses and films.", "g_per_cm3": 5.65}, "thermal_conductivity": {"method": "Calculated by the harmonic theory of Allen and Feldman, in r²SCAN+rVV10 without spin, by our plane-wave PAW DFT code. That relaxed the cell's atoms again at its volume, to 0.003 eV/Å, and found its force constants by perturbation theory, at 300 eV and Γ. They were interpolated to 4×4×4 wavevectors. The long-ranged forces of the Born charges are left out in this cell, where the filled and empty levels at that k-point, which may be a defect's, lie within 0.5 eV, and the levels there are smeared by 0.05 eV. A mode's diffusivity sums its couplings to the others by the heat flux, and we gave that sum's delta function a Gaussian's standard deviation of 0.28 meV, which is four spacings of the lower half of the modes. The modes have Bose–Einstein statistics, and the structure is frozen at every temperature. Anharmonicity, the long free paths of sound waves, any electrons' heat and a film's interfaces are left out.", "known_error": "It usually reads low, and it failed its check on changes. For about 35 chalcogenide glasses and films at room temperature, it gave a median of about 0.75 of the measured value, and 0.6 to 1.15 for eight in ten. Most bulk selenides read about 0.7, as did Ge₂Sb₂Te₅, the best-measured film, while one laboratory's films and two Te-rich glasses mostly read high. It followed the changes among bulk Ge–Ga–Se glasses, but among like tellurides it did worse than assuming none. Other temperatures are unchecked, and many such glasses soften or crystallise below 600 K.", "at_300_k_w_per_m_k": 0.142, "along_x_y_and_z_at_300_k_w_per_m_k": [0.144, 0.124, 0.159], "by_temperature_w_per_m_k": {"100 K": 0.135, "150 K": 0.139, "200 K": 0.141, "250 K": 0.142, "300 K": 0.142, "400 K": 0.143, "500 K": 0.143, "600 K": 0.143}}, "notes_on_the_results": {"remarks": ["1 of the 6 melts ended with crystallites or stacked layers, and is left out."]}, "run_times": ["r²SCAN+rVV10 relaxation, perturbation theory and Allen–Feldman sums in our DFT code (100 atoms): 3,322 s on 16 vCPUs (AMD EPYC)."]}